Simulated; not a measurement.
{"formula": "Zr2SnC", "space_group": "P6_3/mmc", "property": "relaxed structure and ground state", "method": {"name": "PBE+D3", "program": "dft", "in_general": "The crystal is relaxed with density functional theory in a plane-wave PAW code, using PBE+D3, with spin. That is PBE, a GGA functional, with the D3(BJ) correction for dispersion forces. DFT starts from a learned potential's guess (PET-MAD or PET-OMat) where that lies near the starting structure, and from the starting structure too where the guess goes far. A few collinear magnetic orders are tried wherever a moment survives, and the relaxation keeps the starting symmetry unless such an order lowers it. All this is at 0 K, for perfectly ordered crystals, without zero-point energy, spin–orbit coupling or a Hubbard U."}, "structure": {"cell": {"a": 3.336, "c": 14.617}, "sites": [["Zr", "4f", "1/3", "2/3", 0.5856], ["Sn", "2c", "1/3", "2/3", 0.25], ["C", "2a", 0, 0, 0]], "relaxed_in": "PBE+D3", "starting_structure": "a calculated one from the Materials Project", "before_relaxation": {"space_group": "P6_3/mmc", "cell": {"a": 3.377, "c": 14.655}, "sites": [["Zr", "4f", "1/3", "2/3", 0.5849], ["Sn", "2c", "1/3", "2/3", 0.25], ["C", "2a", 0, 0, 0]]}}, "values": {"volume_Å3_per_atom": 17.6, "density_g_per_cm3": 7.38, "formation_energy_eV_per_atom": -0.868, "band_gap_eV": 0.0, "magnetic_order": "none"}, "notes_on_the_results": {"notes": ["Relaxed Zr₂SnC: space group P6_3/mmc, 8 atoms in the primitive cell, 17.60 Å³ per atom, 7.38 g/cm³", "Neighbours: Zr has 3 C at 2.30 Å, 3 Sn at 3.08 Å and 9 Zr (3 at 3.16 and 6 at 3.34 Å). Sn has 6 Zr at 3.08 Å and 6 Sn at 3.34 Å [anticuboctahedron]. C has 6 Zr at 2.30 Å [CZr₆ octahedron, angles 87 to 93°].", "Formation energy: −0.868 eV per atom, from hcp Zr (space group P6_3/mmc), white Sn (space group I4_1/amd; PBE+D3 puts this form 49 meV per atom lower than grey Sn) and graphite (space group P6_3/mmc).", "Magnetism: no moments. No lower state came from starting with parallel spins.", "Band gap (PBE+D3): none, so it is a metal. The density of states at the Fermi level, averaged over about 0.1 eV, is 0.43 per eV per atom."]}, "run_times": {"this_calculation": ["PBE+D3 single point, 5 runs (8 atoms): from 7 s (363 k-points, light settings) to 13 s (900 k-points) on 4 vCPUs (Intel Xeon), summing to 49 s.", "PBE+D3 relaxation, 2 runs (8 atoms): 10 s (363 k-points, 5 steps) and 21 s (900 k-points, 4 steps) on 4 vCPUs (Intel Xeon).", "PBE+D3 single point with band energies (8 atoms, 432 k-points, bands at 150 k-points): 16 s on 4 vCPUs (Intel Xeon).", "s-dftd3, D3 dispersion energies at several volumes (8 atoms): 1 s on 4 vCPUs (AMD EPYC).", "Together these used 6.5 vCPU-minutes."]}}